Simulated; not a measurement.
{"formula": "La2NTeF", "space_group": "I-4m2", "property": "lattice thermal conductivity", "of": {"temperature_K": 300}, "method": {"name": "the phonons' Boltzmann equation with three-phonon, four-phonon and isotope scattering, and wave-like tunnelling between branches, on forces from r²SCAN", "program": "The DFT code, phono3py 4.13 and FourPhonon 1.3, with our own scripts for the force constants", "known_error": "In our test of r²SCAN near 300 K on 44 crystals that are bonded in three dimensions, it lay typically 13% above single crystals' measured values and 50% above polycrystals', and one in ten was off by a factor of 2."}, "notes": ["The crystal is taken as perfectly ordered, and any mixing of its elements on one kind of site, as in a solid solution, would usually lower the conductivity, and greatly if their masses differ widely.", "The conductivity is a mean over directions, for the perfect lattice as it is at 0 K, whether or not that survives to this temperature.", "The force constants were fitted to the forces in 138 randomly displaced supercells, with Born charges found by perturbation theory with r²SCAN.", "The strongest bonds set the cubic forces' share, which says little of a loosely held atom.", "The carriers' medians are weighted by the heat that each mode carries, and that of the free path needn't be the product of the other two. These medians follow whichever modes still carry the heat, so more scattering can raise them.", "The carriers' speed along a direction is only its part that way, and the figures that name no direction are of the mean.", "Branches are counted from the lowest at each wavevector.", "The phonons' mesh has 2,890 wavevectors, and a listed mode's share of the heat is that of all its equivalent wavevectors together. The modes nearest Γ also stand for the longer waves that the mesh misses, so their shares, and those of the lowest frequencies, depend on the mesh.", "Tunnelling between branches is in the conductivity, and is left out of the shares of the heat and of the medians.", "Wavevectors q are in the reciprocal axes of the conventional cell.", "The values leave out spin–orbit coupling.", "The remaining notes are on the crystal's structure and ground state.", "The gap in r²SCAN is typically 20 to 30% too narrow, by our tests.", "With spin–orbit coupling a gap in r²SCAN is usually too narrow, so it needn't be nearer the real one than the gap without."], "values": {"conductivity_W_per_m_K": 4.0, "conductivity_by_axis_W_per_m_K": {"a": 5.0, "b": 5.0, "c": 2.0}, "isotopically_pure_conductivity_W_per_m_K": 4.0, "conductivity_in_100_nm_grains_W_per_m_K": 3.1, "conductivity_by_axis_within_one_100_nm_grain_W_per_m_K": {"a": 4.0, "b": 4.0, "c": 1.3}, "frequency_below_which_heat_is_carried_in_100_nm_grains_cm-1": {"50%": 67, "90%": 323}, "percent_of_heat_by_the_lowest_three_branches_in_100_nm_grains": 60, "lattice_thermal_diffusivity_mm2_per_s": 2.4, "isochoric_heat_capacity_MJ_per_m3_K": 1.63, "heat_carriers": {"median_free_path_nm": 17, "median_speed_km_per_s": 2.2, "median_lifetime_ps": 8.0, "percent_of_heat_capacity_that_carries_half_the_heat": 3.5}, "heat_carriers_along_the_best_direction": {"median_speed_km_per_s": 1.6, "median_lifetime_ps": 7.0, "percent_of_heat_capacity_that_carries_half_the_heat": 3.2}, "heat_carriers_along_the_worst_direction": {"median_speed_km_per_s": 1.8, "median_lifetime_ps": 16, "percent_of_heat_capacity_that_carries_half_the_heat": 0.31}, "frequency_below_which_heat_is_carried_cm-1": {"50%": 57, "90%": 305}, "percent_of_heat_by_frequency_cm-1": {"0 to 50": 41, "50 to 100": 39, "100 to 150": 7, "150 to 200": 2, "200 to 250": 0, "250 to 300": 1, "300 to 350": 7, "over 350": 4}, "percent_of_heat_by_branch": {"1": 16, "2": 29, "3": 23, "4": 6, "5": 5, "6": 2, "7 to 15": 19}, "modes_that_carry_the_most_heat": [{"branch": 3, "at": "q = (1/17, 0, 0)", "equivalent_wavevectors": 4, "frequency_cm-1": 22, "speed_km_per_s": 4.7, "lifetime_ps": 67, "percent_of_heat": 3.7}, {"branch": 2, "at": "q = (1/17, 0, 1/5)", "equivalent_wavevectors": 8, "frequency_cm-1": 17, "speed_km_per_s": 2.5, "lifetime_ps": 87, "percent_of_heat": 2.5}, {"branch": 2, "at": "q = (1/17, 1/17, 0)", "equivalent_wavevectors": 4, "frequency_cm-1": 20, "speed_km_per_s": 2.9, "lifetime_ps": 120, "percent_of_heat": 2.1}, {"branch": 3, "at": "q = (0, 0, 1/5)", "equivalent_wavevectors": 2, "frequency_cm-1": 19, "speed_km_per_s": 3.9, "lifetime_ps": 91, "percent_of_heat": 1.8}, {"branch": 2, "at": "q = (1/17, 0, 0)", "equivalent_wavevectors": 4, "frequency_cm-1": 12, "speed_km_per_s": 2.4, "lifetime_ps": 80, "percent_of_heat": 1.2}, {"branch": 3, "at": "q = (2/17, 1/17, 1/5)", "equivalent_wavevectors": 16, "frequency_cm-1": 47, "speed_km_per_s": 3.7, "lifetime_ps": 12, "percent_of_heat": 1.1}, {"branch": 2, "at": "q = (2/17, 0, 2/5)", "equivalent_wavevectors": 8, "frequency_cm-1": 33, "speed_km_per_s": 2.4, "lifetime_ps": 59, "percent_of_heat": 1.1}, {"branch": 3, "at": "q = (1/17, 0, 1/5)", "equivalent_wavevectors": 8, "frequency_cm-1": 27, "speed_km_per_s": 4.0, "lifetime_ps": 15, "percent_of_heat": 1.1}], "heat_capacity_weighted_anharmonic_linewidth_percent_of_frequency": 2.3, "cubic_forces_at_classical_thermal_displacements_percent_of_harmonic": 15, "four_phonon_percent_of_heat_carrying_phonons_scattering": 13, "tunnelling_percent_of_conductivity": 3}, "structure": {"cell": {"a": 4.139, "c": 13.339}, "sites": [["La", "4e", 0, 0, 0.3449], ["N", "2c", 0, 0.5, 0.25], ["Te", "2a", 0, 0, 0], ["F", "2d", 0, 0.5, 0.75]], "relaxed_in": "r²SCAN", "starting_structure": "a calculated one from the Alexandria database"}, "ground_state": {"method": "r²SCAN", "program": "dft", "energy_above_hull_meV_per_atom": 79, "magnetic_order": "none"}, "notes_on_the_results": {"notes": ["The conductivity would be 19% higher without four-phonon scattering, and 7% lower in the relaxation-time approximation.", "Our own correction for the longest sound waves, which phono3py's mesh samples poorly, gives 6% of the conductivity.", "The grains' walls are taken to scatter every phonon. The conductivity in grains includes 0.12 W/(m K) of tunnelling, which was calculated again with the walls' scattering added to the modes' widths. The values by axis within one grain include tunnelling.", "By the fitted force constants, the lowest optical mode at Γ is 67 cm⁻¹, moving the atoms mostly perpendicular to c, with 55% of its kinetic energy on Te and 44% on La; and the lowest mode of the waves that double the cell, at the zone-boundary point q = (0, 0, 1), is 29 cm⁻¹, moving the atoms mostly perpendicular to c, with 90% of its kinetic energy on La. Under 40 cm⁻¹ the fit can be off by tens of cm⁻¹, and can hide a weak instability. A mode can be low because its atoms are heavy, so these shares needn't show which atom is held most loosely.", "A separate calculation of its harmonic spectrum, by frozen waves, found no imaginary mode at its own wavevectors.", "The remaining notes are on the crystal's structure and ground state.", "The crystal lies 79 meV per atom above another structure of this formula, one from our own calculations in space group Cmme."]}, "run_times": {"this_property": ["Drawing of randomly displaced supercells: 1 s on 4 vCPUs (Intel Xeon).", "r²SCAN single point, 142 runs: from 9 s (20 atoms, 6 k-points) to 30 s (30 atoms, 12 k-points) on 4 vCPUs (AMD EPYC), summing to 40 min.", "r²SCAN DFPT permittivity and Born charges with their ground state (5 atoms, 147 k-points, further k-points of its own for the field's response): 41 s on 4 vCPUs (AMD EPYC).", "phono3py and FourPhonon, phonon Boltzmann transport with three-phonon scattering and randomly sampled four-phonon processes, after a fit of force constants to given forces (5 atoms, 2,890 three-phonon q-points): 3.9 min on 16 vCPUs (AMD EPYC).", "Together these used 3.7 vCPU-hours."]}}